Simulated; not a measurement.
{"formula": "CsSbS2", "space_group": "P2_1/c", "property": "relaxed structure and ground state", "method": {"name": "vdW-DF2", "program": "VASP 6.6.1", "in_general": "The crystal is relaxed with density functional theory in VASP, a plane-wave PAW code, using vdW-DF2, a nonlocal van der Waals functional, with spin. DFT starts from a learned potential's guess (PET-MAD or PET-OMat) where that lies near the starting structure, and from the starting structure too where the guess goes far. A few collinear magnetic orders are tried wherever a moment survives, and the relaxation keeps the starting symmetry unless such an order lowers it. All this is at 0 K, for perfectly ordered crystals, without zero-point energy, spin–orbit coupling or a Hubbard U. VASP gives the energies, forces and stresses, and our own optimiser moves the atoms and the cell, with the stress corrected for the finite cutoff."}, "values": {"volume_Å3_per_atom": 36.72, "density_g_per_cm3": 3.6, "formation_energy_eV_per_atom": -0.874, "band_gap_eV": 1.59, "least_direct_gap_eV": 1.72, "magnetic_order": "none"}, "structure": {"cell": {"a": 8.192, "b": 9.957, "c": 7.305, "beta": 99.6}, "sites": [["Cs", "4e", 0.1461, 0.0749, 0.2799], ["Sb", "4e", 0.3903, 0.6547, 0.3264], ["S", "4e", 0.1929, 0.749, 0.5333], ["S", "4e", 0.2956, 0.0767, 0.7989]], "relaxed_in": "vdW-DF2", "starting_structure": "a measured one from the Crystallography Open Database", "before_relaxation": {"space_group": "P2_1/c", "cell": {"a": 7.715, "b": 9.784, "c": 7.059, "beta": 101.44}, "sites": [["Cs", "4e", 0.1556, 0.0738, 0.2877], ["Sb", "4e", 0.3987, 0.6651, 0.3505], ["S", "4e", 0.1885, 0.7451, 0.5447], ["S", "4e", 0.3118, 0.0662, 0.8022]]}}, "measured": ["Measured at an unlisted temperature: a = 7.715 Å, b = 9.784 Å, c = 7.059 Å and β = 101.44° (Doklady Akademii Nauk SSSR 251, 603, 1980; COD 1530125). The relaxed volume is 12.5% larger. In the measured cell, the relaxed fractional coordinates put every atom within 0.20 Å of its measured place."], "notes_on_the_results": {"notes": ["Relaxed CsSbS₂: space group P2_1/c, 16 atoms in the primitive cell, 36.72 Å³ per atom, 3.60 g/cm³", "Neighbours: Cs has 8 S at 3.67 to 3.91 Å. Sb has 3 S (1 at 2.43, 1 at 2.57 and 1 at 2.64 Å) [SbS₃ trigonal pyramid]. S1 has 2 Sb at 2.57 and 2.64 Å (104° apart) and 4 Cs (2 at 3.72, 1 at 3.73 and 1 at 3.75 Å). S2 has 1 Sb at 2.43 Å and 4 Cs at 3.67 to 3.91 Å.", "The strongest bonds, judged by their lengths, form a three-dimensional network only if contacts that aren't among the neighbours above are counted too, of which the shortest is Cs–Sb at 4.08 Å.", "Formation energy: −0.874 eV per atom, from bcc Cs (space group Im-3m), rhombohedral Sb (space group R-3m) and orthorhombic S₈ (space group Fddd).", "Magnetism: no moments survive from a start with parallel spins.", "Band gap (vdW-DF2): 1.59 eV, indirect, from a point near k = (0.53, 0, −0.31) to the zone-boundary point k = (0.5, 0, 0). At their nearest, the two edges' k-points lie 0.27 Å⁻¹ apart. The least direct gap is 1.72 eV, at the zone-boundary point k = (0.5, 0, 0). Here k is in the reciprocal axes of the conventional cell."]}, "run_times": {"this_calculation": ["VASP, vdW-DF2 single point (16 atoms, 8 k-points, spin-polarised, light settings): 83 s on 32 vCPUs (Intel Xeon).", "The learned potential PET-OMat, finite-difference Hessian to precondition DFT's relaxation, 2 runs (16 atoms): 10 to 12 s each on 4 vCPUs (AMD EPYC).", "VASP, vdW-DF2 relaxation, 2 runs (16 atoms): 7.5 min (36 k-points, 3 steps) and 11 min (8 k-points, 9 steps) on 32 vCPUs.", "VASP, vdW-DF2 single point with band energies (16 atoms, 16 k-points, bands at 102 k-points): 6.9 min on 32 vCPUs (AMD EPYC).", "Together these used 14 vCPU-hours."]}}